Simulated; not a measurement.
{"formula": "Sr2GeS8O28", "space_group": "P2_1/c", "property": "effective masses", "method": {"name": "r²SCAN without spin–orbit coupling or phonons, as the bare bands' conductivity masses, averaged over each edge's carriers at 300 K", "program": "The DFT code and BoltzTraP2 26.3.1"}, "notes": ["A carrier's mass is the harmonic mean over directions.", "The distance to the next band is the least at one k-point, among the states within 0.1 eV of the edge.", "A density-of-states mass gives the effective density of states at 300 K, and can lie under the conductivity mass where a band isn't parabolic.", "Values are capped at 50 mₑ. A heavier mass is only rough, and the interpolation's noise can make it far too light.", "The remaining notes are on the crystal's structure and ground state.", "The gap in r²SCAN is typically 20 to 30% too narrow, by our tests."], "caution": "Some of these results are doubtful; see the notes after them.", "structure": {"cell": {"a": 7.005, "b": 13.101, "c": 13.39, "beta": 114.04}, "sites": [["Sr", "4e", 0.3555, 0.1359, 0.6589], ["Ge", "2a", 0, 0, 0], ["S", "4e", 0.1246, 0.7201, 0.5883], ["S", "4e", 0.1853, 0.5284, 0.895], ["S", "4e", 0.2654, 0.0833, 0.2291], ["S", "4e", 0.2801, 0.1505, 0.9397], ["O", "4e", 0.0354, 0.6972, 0.0147], ["O", "4e", 0.0368, 0.0431, 0.6578], ["O", "4e", 0.0439, 0.1865, 0.8614], ["O", "4e", 0.081, 0.0223, 0.1492], ["O", "4e", 0.1419, 0.6258, 0.5276], ["O", "4e", 0.2188, 0.0826, 0.3336], ["O", "4e", 0.2489, 0.1885, 0.1977], ["O", "4e", 0.2457, 0.0604, 0.0013], ["O", "4e", 0.2661, 0.0063, 0.5062], ["O", "4e", 0.3079, 0.6037, 0.8695], ["O", "4e", 0.311, 0.7364, 0.6838], ["O", "4e", 0.3631, 0.1196, 0.8637], ["O", "4e", 0.3821, 0.2313, 0.0139], ["O", "4e", 0.4583, 0.0323, 0.2492]], "relaxed_in": "r²SCAN", "starting_structure": "a calculated one from the Materials Project"}, "values": {"electron_mass_mₑ": 8.2, "electron_masses_by_direction_mₑ": {"at 3° from c": 6.2, "along b": 6.4, "at 3° from the normal to the bc plane": 21}, "electron_density_of_states_mass_mₑ": 4.8, "effective_density_of_conduction_states_at_300_K_per_cm3": 2.6e+20, "conduction_bottom_at": "Γ", "distance_to_the_next_conduction_band_eV": 0.0, "hole_mass_mₑ": 13, "hole_masses_by_direction_mₑ": {"along a": 4.3, "normal to the ab plane": "over 50", "along b": "over 50"}, "hole_density_of_states_mass_mₑ": 13, "effective_density_of_valence_states_at_300_K_per_cm3": 1.1e+21, "valence_top_at": "Γ", "distance_to_the_next_valence_band_eV": 0.0}, "ground_state": {"method": "r²SCAN", "program": "dft", "energy_above_hull_meV_per_atom": 0, "magnetic_order": "none"}, "notes_on_the_results": {"notes": ["Holes, whose edge lies at Γ: 4.29 mₑ along a, over 3500 normal to the ab plane and over 3500 along b, with a harmonic mean of 12.9. Their density-of-states mass, with all bands and valleys, is 12.7 mₑ. Two bands meet at the edge."], "on_the_method": {"known_error": "We have no test on bands as narrow as its electrons' and holes', whose masses depend strongly on the functional, and whose real carriers often hop as small polarons."}}, "run_times": {"this_property": ["r²SCAN single point with band energies, 5 runs (78 atoms, 12 k-points): from 59 s (bands at 20 k-points) to 5.2 min (bands at 320 k-points) on 16 vCPUs (AMD EPYC), summing to 16 min.", "BoltzTraP2, band interpolation and Boltzmann transport (78 atoms, 6 bands, 253 irreducible k-points): 2 s on 4 vCPUs (Intel Xeon).", "Together these used 4.3 vCPU-hours."]}}